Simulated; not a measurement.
{"formula": "TlScGeSe3", "space_group": "P2_1/m", "property": "effective masses", "method": {"name": "r²SCAN+rVV10 without spin–orbit coupling or phonons, as the bare bands' conductivity masses, averaged over each edge's carriers at 300 K", "program": "The DFT code and BoltzTraP2 26.3.1", "known_error": "In our tests against HSE06 with spin–orbit coupling, r²SCAN's mean masses were 8% off for the electrons of 12 semiconductors and 13% off for the holes of nine, which were mostly too light."}, "notes": ["A carrier's mass is the harmonic mean over directions.", "The distance to the next band is the least at one k-point, among the states within 0.1 eV of the edge.", "Spin–orbit coupling on its heavy atoms can change the masses markedly.", "Coordinates of k are in the reciprocal axes of the conventional cell.", "The remaining notes are on the crystal's structure and ground state.", "Without spin–orbit coupling, a narrow gap in r²SCAN+rVV10 of a compound of Sb, Te, Hg or Tl can be too wide as well as too narrow."], "values": {"electron_mass_mₑ": 0.67, "electron_masses_by_direction_mₑ": {"along b": 0.3, "at 2° from the normal to the ab plane": 1.6, "at 2° from a": 1.9}, "electron_density_of_states_mass_mₑ": 1.5, "effective_density_of_conduction_states_at_300_K_per_cm3": 4.6e+19, "conduction_bottom_at": "near k = (0.16, 0, 0.17)", "distance_to_the_next_conduction_band_eV": 0.0, "hole_mass_mₑ": 0.49, "hole_masses_by_direction_mₑ": {"along b": 0.38, "at 5° from the normal to the bc plane": 0.4, "at 5° from c": 1.0}, "hole_density_of_states_mass_mₑ": 0.8, "effective_density_of_valence_states_at_300_K_per_cm3": 1.8e+19, "valence_top_at": "near k = (0.5, 0.09, −0.5)", "distance_to_the_next_valence_band_eV": 0.5}, "structure": {"cell": {"a": 8.301, "b": 3.856, "c": 10.505, "beta": 108.2}, "sites": [["Tl", "2e", 0.2315, 0.25, 0.2735], ["Sc", "2e", 0.6336, 0.25, 0.1547], ["Ge", "2e", 0.1335, 0.25, 0.5579], ["Se", "2e", 0.1226, 0.25, 0.7894], ["Se", "2e", 0.6075, 0.25, 0.8952], ["Se", "2e", 0.6526, 0.25, 0.4194]], "relaxed_in": "r²SCAN+rVV10", "starting_structure": "a calculated one from the Open Quantum Materials Database"}, "ground_state": {"method": "r²SCAN+rVV10", "program": "dft", "energy_above_hull_meV_per_atom": 11, "magnetic_order": "none"}, "run_times": {"this_property": ["r²SCAN+rVV10 single point with band energies, 6 runs (12 atoms, 30 k-points): from 8 s (bands at 50 k-points) to 64 s (bands at 320 k-points) on 16 vCPUs, summing to 3.4 min.", "r²SCAN+rVV10 single point with band energies (12 atoms, 30 k-points, bands at 2 k-points): 10 s on 4 vCPUs (Intel Xeon).", "BoltzTraP2, band interpolation and Boltzmann transport (12 atoms, 4 bands, 797 irreducible k-points): 22 s on 4 vCPUs (Intel Xeon).", "Together these used 56 vCPU-minutes."]}}